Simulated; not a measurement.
{"formula": "CoSn2F11", "space_group": "Ibam", "property": "magnetic ground state among collinear orders", "method": {"name": "r²SCAN+U (U = 2.3 eV on Co)", "program": "dft", "known_error": "On oxides and halides with a U in our tests, it told rightly whether a magnet has a net moment or is an antiferromagnet in 158 of 184, missed measured ordered moments by 0.3 μB on average, and gave an order to 10 of 11 that really have none. Its competing phases and elements may have used any of our builds. Put on one zero, their energies agreed within 0.13 meV per atom in nine of ten, but about one magnetic run in fifty ended in another state."}, "notes": ["The moments are spins alone, and a site's is that within a sphere whose radius is about 0.4 of its atom's shortest bond.", "A label such as F3 counts that element's sites, in the structure's order.", "The values with spin–orbit coupling rest on a further run, with no atom moved and the spins started along c. All the others leave it out.", "In our tests on five chlorides and bromides, the gap in r²SCAN with a U was up to 1.5 eV too narrow. We have tested no fluoride, whose gap may be several eV too narrow."], "caution": "Some of these results are doubtful; see the notes after them.", "structure": {"cell": {"a": 7.715, "b": 9.547, "c": 9.968}, "sites": [["Co", "4a", 0, 0, 0.25], ["Sn", "8j", 0.1189, 0.3081, 0], ["F", "4d", 0.5, 0, 0], ["F", "8j", 0.1396, 0.7166, 0], ["F", "16k", 0.079, 0.1322, 0.1287], ["F", "16k", 0.2166, 0.3889, 0.1604]], "relaxed_in": "r²SCAN+U (U = 2.3 eV on Co)", "starting_structure": "a calculated one from the Alexandria database"}, "values": {"magnetic_order": "antiferromagnetic", "kind_of_order_is_decided_in_this_method": true, "net_moment_μB_per_formula_unit": 0.0, "site_moments_μB": {"Co": [3.11, -3.11], "F3": [0.13, -0.13]}, "with_spin_orbit": {"sizes_of_spin_moments_μB": {"Co": 3.11}}, "without_it_on_the_same_k_points": {"sizes_of_spin_moments_μB": {"Co": 3.11}}, "list_of_orders": [{"order": "spins opposed in all of the Co–Co pairs at 4.98 Å and half at 6.14 Å", "energy_meV_per_magnetic_atom": -6.7}, {"order": "spins opposed in all of the Co–Co pairs at 4.98 Å and none at 6.14 Å", "energy_meV_per_magnetic_atom": -6.7}, {"order": "the ground state's order (spins opposed in all of the Co–Co pairs at 4.98 Å and all at 6.14 Å)", "energy_meV_per_magnetic_atom": -6.6}, {"order": "spins opposed in half of the Co–Co pairs at 4.98 Å and half at 6.14 Å", "energy_meV_per_magnetic_atom": -3.4}, {"order": "parallel spins", "energy_meV_per_magnetic_atom": 0}]}, "ground_state": {"method": "r²SCAN+U", "program": "dft", "energy_above_hull_meV_per_atom": 118}, "notes_on_the_results": {"notes": ["By their coarse meshes of k-points, the list's energies can be several meV off.", "Spins are opposed in all of the Co–Co pairs at 4.98 Å and in all at 6.14 Å. The spins form alternating (011) layers, 3.4 Å apart.", "This is the lowest state found from eight collinear starts. The list's distances and energies, per Co, are from rougher runs with fewer k-points, on the structure relaxed from parallel spins. With the full k-points, and relaxed only where that promised a gain, this state lies 6.6 meV per Co below parallel spins. Relaxing this order promised next to no gain, so its structure is the one to which the parallel start relaxed. The list leaves out further states, from −0.1 up.", "The electrons with a U may settle in several states, and this is the lowest that a search found in this cell."]}}